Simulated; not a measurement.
{"formula": "PbSnTe2", "space_group": "R3m", "property": "Bader charges", "method": {"name": "r²SCAN+rVV10, with Bader's analysis of the density", "program": "our DFT code", "known_error": "In our tests on over 100 crystals, our DFT code's and VASP's mean charges of an element differed by 0.01 e in the median, and by about 0.3 e at most, in perchlorates, where our DFT code's match a calculation with all the electrons."}, "notes": ["A Bader charge is not an oxidation state: in a salt it's usually smaller, and in an alloy it also counts how the atoms share the space.", "Our own script averages the atoms' charges, and gives any maximum of the density on a bond between two like atoms of a non-metal or metalloid to those atoms.", "The values leave out spin–orbit coupling.", "The remaining notes are on the crystal's structure and ground state.", "Without spin–orbit coupling, the gap in r²SCAN+rVV10 of a compound of Pb, Bi or Po can be far wider than the real one, as it is in PbTe and Bi₂Te₃.", "With spin–orbit coupling a gap in r²SCAN+rVV10 is usually too narrow, so it needn't be nearer the real one than the gap without."], "caution": "The crystal's structure or ground state is in some doubt; see the notes after the results.", "values": {"mean_charges_e": {"Pb": 0.67, "Sn": 0.7, "Te": -0.69}, "mean_basin_volumes_Å3": {"Pb": 31.0, "Sn": 25.9, "Te": 39.9}}, "structure": {"cell": {"a": 4.42, "c": 24.235}, "sites": [["Pb", "3a", 0, 0, 0], ["Sn", "3a", 0, 0, 0.172], ["Te", "3a", 0, 0, 0.5937], ["Te", "3a", 0, 0, 0.7713]], "relaxed_in": "r²SCAN+rVV10", "starting_structure": "a calculated one from the Alexandria database"}, "ground_state": {"method": "r²SCAN+rVV10", "program": "our DFT code", "energy_above_hull_meV_per_atom": 58, "magnetic_order": "none"}, "notes_on_the_results": {"notes": ["The remaining notes are on the crystal's structure and ground state.", "Another structure of this formula, one from the Materials Project in space group R-3m, lies 53 meV per atom below the crystal."]}, "run_times": {"this_property": ["Our DFT code, r²SCAN+rVV10 single point with Bader charges (4 atoms, 338 k-points): 15 s on 4 vCPUs (AMD EPYC)."]}}